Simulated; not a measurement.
{"formula": "Zr5MoZn4", "space_group": "P4/mmm", "property": "optical response and colour of a metal", "method": {"name": "r²SCAN", "program": "dft", "known_error": "In our tests on 21 metals, its reflectance near 633 nm missed the measured one by 4 percentage points in the median, but by 19 to 28 in copper, TiN and AuAl₂, and in an earlier test by 38 in VN."}, "notes": ["The spectrum is that of independent particles, without local fields or spin–orbit coupling. The free electrons' damping isn't calculated, but taken as 0.1 eV. The transitions between bands are smeared by 0.1 eV, and their lifetimes, which would smooth peaks and dips, are left out.", "A reflectance is a flat surface's at normal incidence, and the colour is that of its mirror reflection in daylight. They and ε are means over polarisations. The film is free-standing and has that mean ε, and the sunlight is AM1.5G. The sphere is far smaller than the wavelength, and a value for a range is a mean over photon energy.", "The lowest plasmon is taken as the first energy at which ε₁ rises through zero with an ε₂ under 2, or under 5 if that zero is sharp. The strongest peak of energy loss can lie far higher. Over 8 eV ε₁ often grazes zero, so the plasmon can be many eV wide, and another zero could have counted. Its energy hasn't been tested against measurement."], "values": {"unscreened_plasma_energy_of_free_electrons_eV": 3.06, "least_unscreened_plasma_energy_over_polarisations_eV": 2.12, "polarisation_of_plasmon_and_onset": "across c", "lowest_plasmon_eV": 15.51, "interband_onset_eV": null, "reflectance_percent": {"450 nm": 52, "550 nm": 51, "633 nm": 51, "650 nm": 51}, "permittivity_at_633_nm": {"ε1": 5.3, "ε2": 21}, "interband_ε2": {"0.5 eV": 63, "0.75 eV": 42, "1 eV": 35, "1.25 eV": 28, "1.5 eV": 24, "2 eV": 21, "3 eV": 18, "5 eV": 7.5}, "colour_CIELAB": {"L*": 77, "a*": 0, "b*": -1, "C*": 1}, "sunlight_absorbed_by_an_opaque_piece_percent": 44, "daylight_through_a_10_nm_film_percent": 21, "width_of_hyperbolic_range_eV": 0.0, "absorption_of_a_small_sphere_in_water_um2_per_um3": {"400 to 700 nm": 12, "700 to 1350 nm": 5.2}, "mean_interband_ε2_from_800_to_2500_nm": 36}, "structure": {"cell": {"a": 3.37, "c": 16.313}, "sites": [["Zr", "1a", 0, 0, 0], ["Zr", "2g", 0, 0, 0.2007], ["Zr", "2g", 0, 0, 0.4039], ["Mo", "1d", 0.5, 0.5, 0.5], ["Zn", "2h", 0.5, 0.5, 0.0999], ["Zn", "2h", 0.5, 0.5, 0.3007]], "relaxed_in": "r²SCAN", "starting_structure": "a calculated one from the Alexandria database"}, "ground_state": {"method": "r²SCAN", "program": "dft", "energy_above_hull_meV_per_atom": 10, "magnetic_order": "none"}, "notes_on_the_results": {"notes": ["The free electrons' plasma energy is 3.06 eV (3.4 across c and 2.1 along c). The plasmon is given for light polarised across c, where the crystal conducts best. That polarisation's ε₁ first rises through zero at 0.78 eV, but with an ε₂ of 39 that is too damped to count as a plasmon. The lowest zero that is sharp, or has little loss, is the plasmon at 15.51 eV.", "For light polarised across c, the ε₂ of the transitions between bands is already over 1 at 0.3 eV, the lowest energy that is looked at, so no onset is given. A clear window, in which it stays under 1 just above the plasmon, is looked for only where the plasmon lies under 5 eV.", "At 633 nm, depending on the polarisation, it reflects 53% across c and 47% along c, a contrast of 6 points.", "The absorption of a small sphere of it in water has no strong, clear peak between 0.5 and 5 eV, but rises to 69 μm² per μm³ by 5 eV. The sphere's plasmon needs ε₁ near −3.5 and a small ε₂.", "From 0.3 eV, the lowest energy that is looked at, to 0.77 eV, ε₁ is negative for one polarisation and positive for another, and that is the widest of several such stretches. But to count as hyperbolic it has to be larger in size than ε₂ in both, and no such range is 0.05 eV wide. Within that stretch it comes nearest at 0.39 eV, where ε is −38 + 82i across c and 16 + 87i along c."]}, "run_times": {"this_property": ["r²SCAN single point with independent-particle optics (10 atoms, 324 k-points, 85 empty bands): 25 min on 4 vCPUs (AMD EPYC)."]}}